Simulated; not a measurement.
{"formula": "Ca6Zn5In", "space_group": "Cmmm", "property": "Bader charges", "method": {"name": "r²SCAN, with Bader's analysis of the density", "program": "our DFT code", "known_error": "In our tests on over 100 crystals, our DFT code's and VASP's mean charges of an element differed by 0.01 e in the median, and by about 0.3 e at most, in perchlorates, where our DFT code's match a calculation with all the electrons."}, "notes": ["Sites are numbered by element in the order of the structure's list, and are given only where an element's atoms differ by 0.05 e or more.", "A Bader charge is not an oxidation state: in a salt it's usually smaller, and in an alloy it also counts how the atoms share the space.", "Our own script averages the atoms' charges, and gives any maximum of the density on a bond between two like atoms of a non-metal or metalloid to those atoms.", "Electrons between the atoms, as in an electride, count as an atom's unless the density has a maximum there."], "structure": {"cell": {"a": 5.177, "b": 15.583, "c": 7.47}, "sites": [["Ca", "4k", 0, 0, 0.2399], ["Ca", "8n", 0, 0.3305, 0.2457], ["Zn", "2b", 0.5, 0, 0], ["Zn", "4i", 0, 0.1667, 0], ["Zn", "4j", 0, 0.1602, 0.5], ["In", "2c", 0.5, 0, 0.5]], "relaxed_in": "r²SCAN", "starting_structure": "a calculated one from the Alexandria database"}, "values": {"mean_charges_e": {"Ca": 1.3, "Zn": -1.25, "In": -1.5}, "charges_of_unlike_sites_e": {"Zn1": -1.2, "Zn2": -1.34, "Zn3": -1.19}, "mean_basin_volumes_Å3": {"Ca": 15.5, "Zn": 33.6, "In": 40.4}}, "ground_state": {"method": "r²SCAN", "program": "our DFT code", "energy_above_hull_meV_per_atom": 41, "magnetic_order": "none"}, "run_times": {"this_property": ["Our DFT code, r²SCAN single point with Bader charges (12 atoms, 320 k-points): 14 s on 16 vCPUs (AMD EPYC)."]}}